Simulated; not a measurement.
{"formula": "TbPt2Ge2", "space_group": "P4/nmm", "property": "Bader charges", "method": {"name": "r²SCAN, with Bader's analysis of the density", "program": "our DFT code", "known_error": "In our tests on ten compounds of lanthanides with 4f in the core, our DFT code's charge on the lanthanide was 0.03 to 0.08 e higher than VASP's, and no other element's differed by more."}, "notes": ["Sites are numbered by element in the order of the structure's list, and are given only where an element's atoms differ by 0.05 e or more.", "A Bader charge is not an oxidation state: in a salt it's usually smaller, and in an alloy it also counts how the atoms share the space.", "Our own script averages the atoms' charges, and gives any maximum of the density on a bond between two like atoms of a non-metal or metalloid to those atoms.", "Electrons between the atoms, as in an electride, count as an atom's unless the density has a maximum there.", "The values leave out spin–orbit coupling.", "The remaining notes are on the crystal's structure and ground state.", "Tb is calculated as trivalent, with its 4f electrons held in the core, so their moment and levels are left out. Its PAW file is pslibrary's, regenerated with an added f projector that was set by agreement with VASP.", "The ground state's values with spin–orbit coupling are our DFT code's without it, plus the changes that VASP finds in r²SCAN, since our DFT code can't add it with our PAW files that hold 4f electrons in the core."], "values": {"mean_charges_e": {"Tb": 1.74, "Pt": -1.19, "Ge": 0.32}, "charges_of_unlike_sites_e": {"Pt1": -0.96, "Pt2": -1.41}, "mean_basin_volumes_Å3": {"Tb": 17.1, "Pt": 22.5, "Ge": 15.0}}, "structure": {"origin_choice": 2, "cell": {"a": 4.297, "c": 9.977}, "sites": [["Tb", "2c", 0.25, 0.25, 0.2505], ["Pt", "2a", 0.75, 0.25, 0], ["Pt", "2c", 0.25, 0.25, 0.625], ["Ge", "2b", 0.75, 0.25, 0.5], ["Ge", "2c", 0.25, 0.25, 0.8676]], "relaxed_in": "r²SCAN", "starting_structure": "a calculated one from the Open Quantum Materials Database"}, "ground_state": {"method": "r²SCAN", "program": "our DFT code", "energy_above_hull_meV_per_atom": 16, "magnetic_order_without_4f_moments": "none"}, "notes_on_the_results": {"notes": ["The remaining notes are on the crystal's structure and ground state.", "The crystal lies 16 meV per atom above another structure of this formula, one built by analogy with a form of LaPt₂Ge₂, in space group P2_1/c."]}, "run_times": {"this_property": ["Our DFT code, r²SCAN single point with Bader charges (10 atoms, 486 k-points): 34 s on 4 vCPUs (AMD EPYC)."]}}